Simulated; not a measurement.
{"formula": "Na3CrTi2S6", "space_group": "C2/m", "property": "orbital make-up of the electronic states", "method": {"name": "r²SCAN, with Löwdin's projections of the states", "program": "our DFT code", "known_error": "In our tests on 61 crystals, our DFT code and VASP agreed within 0.05 eV on a centre and 1 point on a share nine times in ten, but another choice of orbitals often changes a share by 10 to 60% of itself, and typically moves a centre by 0.1 eV, or by 0.3 for an early metal's d and 0.7 for a metal's p."}, "notes": ["Our DFT code projects the states on free atoms' orbitals, made orthogonal by Löwdin's method, and our own script averages over energy, so counts and shares are approximate.", "A shell's centre is the mean energy of the middle 80% of its filled states, over all its element's atoms, and its marks are the means around their 10% and 90% points. Its count includes its share of the bonds, so a formally empty shell has one too.", "Energies are from the Fermi level, and states are counted down to −17 eV. A shell may have gaps between its marks, so its centre is a mean and needn't be a level. Weight in a distant band can pull a mark far out, and the centre too.", "Densities of states are of both spins, and are converged to about 5%, except beside narrow peaks and in dips. Those at the Fermi level are averaged over about 0.1 eV, so beside a steep edge they take in its tail.", "The rest of the states lies in shells that aren't named, such as most elements' outer s, or in no orbital, as between the atoms. Most metals' empty p shells aren't projected on, so their neighbours' counts and shares take in part of that weight.", "The remaining notes are on the crystal's structure and ground state.", "Without a U, r²SCAN can turn an insulating sulfide or selenide with moments into a metal, as r²SCAN did GaV₄S₈ in our tests, though most such metals had no gap in HSE06 either.", "r²SCAN can give a metal moments that are too large, or that the real one lacks, and can choose the wrong order."], "caution": "The crystal's structure or ground state is in some doubt; see the notes after the results.", "values": {"filled_shells": {"Cr 3d": {"electrons_per_atom": 4.7, "centre_eV": -3.28, "lower_mark_eV": -6.2, "upper_mark_eV": -1.8}, "Ti 3d": {"electrons_per_atom": 2.6, "centre_eV": -3.01, "lower_mark_eV": null, "upper_mark_eV": -0.2}, "S 3p": {"electrons_per_atom": 4.9, "centre_eV": -3.96, "lower_mark_eV": -5.5, "upper_mark_eV": -2.4}}, "states_at_the_fermi_level_per_eV_per_atom": 0.31, "mean_states_per_eV_per_atom_in_ranges_from_the_fermi_level": {"−1.5 to 0 eV": 0.11, "−0.3 to 0 eV": 0.28, "0 to 0.3 eV": 0.24, "0 to 1.5 eV": 0.5}, "shares_at_the_fermi_level_percent": {"Ti 3d": 79, "S 3p": 11, "Cr 3d": 5, "the rest": 4}, "states_at_the_fermi_level_per_eV_per_atom_of_its_element": {"Cr 3d": 0.2, "Ti 3d": 1.45, "S 3p": 0.07}}, "structure": {"cell": {"a": 6.178, "b": 10.704, "c": 6.888, "beta": 107.28}, "sites": [["Na", "2a", 0, 0, 0], ["Na", "4g", 0, 0.3296, 0], ["Cr", "2d", 0, 0.5, 0.5], ["Ti", "4h", 0, 0.1595, 0.5], ["S", "4i", 0.2478, 0, 0.7135], ["S", "8j", 0.2319, 0.337, 0.7072]], "relaxed_in": "r²SCAN", "starting_structure": "a calculated one from the Alexandria database"}, "ground_state": {"method": "r²SCAN", "program": "our DFT code", "energy_above_hull_meV_per_atom": 15, "magnetic_order": "ferrimagnetic", "kind_of_order_is_decided_in_this_method": false}, "notes_on_the_results": {"notes": ["Part of Ti 3d lies far down, among the s bands, which pull its lower mark down to −7.7 eV, so that isn't given as a value.", "Within 1.5 eV of the Fermi level the density of states, per eV and atom and averaged over about 0.1 eV, is highest (1.07) at +0.60 eV. It stays above half of that from +0.48 to +0.93 eV. Unaveraged, it is under 0.002, as in a gap or a very light band, from about −1.42 to −0.82 eV.", "The remaining notes are on the crystal's structure and ground state.", "The magnetic order is undecided, since the lowest states are too close to rank with confidence."]}, "run_times": {"this_property": ["Our DFT code, r²SCAN single point with density of states (12 atoms, 294 k-points, 1,690-point k-mesh for the density of states, spin-polarised): 2.0 min on 16 vCPUs (Intel Xeon)."]}}